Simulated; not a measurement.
{"formula": "Mn(HSO4)2", "space_group": "P2_1/c", "property": "altermagnetism and spin splitting", "method": {"name": "r²SCAN+U (U = 1.7 eV on Mn)", "program": "dft", "known_error": "Its classing of a given order agreed with a second analysis for all 137 antiferromagnets in our tests, and r²SCAN overstated the largest splitting by 40% in the one metal that we set against photoemission (Yang et al., arXiv:2405.12575)."}, "notes": ["These values belong to the calculated collinear order, which may well not be the real one, and another order would have others.", "A mean splitting is over a k-mesh with points where symmetry allows no splitting, which in our tests made it typically 5% too low, and can hide most of a small one.", "The remaining notes are on the crystal's structure and ground state.", "In our tests on oxides of divalent Mn or Ni, the gap in r²SCAN with a U was mostly too narrow, by up to 1.8 eV.", "r²SCAN+U can choose the wrong magnetic order, or give one to a crystal that really has none."], "values": {"is_altermagnet": true, "largest_spin_moment_within_a_sphere_μB": 4.29, "wave_type": "d", "mean_splitting_in_the_top_1_eV_of_filled_states_eV": 0.005, "mean_splitting_in_the_bottom_1_eV_of_empty_states_eV": 0.009, "largest_splitting_in_those_filled_states_eV": 0.022, "is_clearly_below_other_sorts_of_order": false, "best_other_order_less_best_altermagnet_meV_per_magnetic_atom": null}, "structure": {"cell": {"a": 5.043, "b": 8.433, "c": 8.273, "beta": 116.54}, "sites": [["Mn", "2a", 0, 0, 0], ["H", "4e", 0.4341, 0.0166, 0.6514], ["S", "4e", 0.3367, 0.6788, 0.2751], ["O", "4e", 0.0841, 0.6254, 0.3008], ["O", "4e", 0.3055, 0.6549, 0.7171], ["O", "4e", 0.3342, 0.5871, 0.1104], ["O", "4e", 0.38, 0.1507, 0.0682]], "relaxed_in": "r²SCAN+U (U = 1.7 eV on Mn)", "starting_structure": "a calculated one from the Materials Project"}, "ground_state": {"method": "r²SCAN+U", "program": "dft", "energy_above_hull_meV_per_atom": 0, "magnetic_order": "antiferromagnetic"}, "notes_on_the_results": {"notes": ["In the calculated order, spins are parallel out to 5.04 Å, and opposed in all of the Mn–Mn pairs at 5.91 Å and in all at 6.46 Å. The real crystal's pattern can be another.", "It is an altermagnet, of d-wave type. No translation or inversion takes one spin's atoms to the other's, but a twofold screw rotation does. So the two spins' bands are split, with a sign that changes across two surfaces through Γ. Of the orders that were searched, the best that isn't an altermagnet came out no higher than it. That compares the best order of each sort on the structure and k-points of the search's rougher runs, and so leaves out what each gains by relaxing. An order that alternates from cell to cell is no altermagnet. For each of the 7 distinct ways to double the cell, the one that is most like this order was also run, with no atom moved from this order's own relaxed structure. The lowest of those, which alternates across the (1 1 −1) planes, lies 1 meV per Mn higher.", "The splittings leave out spin–orbit coupling, and are between each band and the same band of the other spin at its k-point. The largest splitting found in the top 1 eV of the filled states is 0.022 eV, between −0.24 and −0.22 eV from the valence top, at a point near k = (0.25, 0.2, 0.2). Bands are paired in order of energy, which understates a splitting where they cross. Here k is in the reciprocal axes of the conventional cell."]}, "run_times": {"this_property": ["r²SCAN+U single point, 8 runs (spin-polarised): from 17 s (26 atoms, 64 k-points) to 39 s (52 atoms, 32 k-points) on 16 vCPUs (AMD EPYC), summing to 3.9 min."]}}